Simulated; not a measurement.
{"formula": "Ba2CaWN4", "space_group": "Fddd", "property": "elastic stiffness", "method": {"name": "r²SCAN, from the stresses under strains of about 1% with the atoms relaxed, at 0 K", "program": "dft", "known_error": "In our tests of r²SCAN on semiconductors and insulators without moments, the bulk modulus was typically 6% from the measured one (167 crystals), and the shear modulus 4%, mostly too high (57)."}, "notes": ["The constants are the independent ones, in Voigt's notation, with x along a and y in the plane of a and b.", "The first three moduli are a polycrystal's, as Hill's means of Reuss's and Voigt's bounds, and they give the sound speeds and the Debye temperature. The hydrostatic bulk modulus is a single crystal's, in the limit of zero pressure. The minimum conductivity is Cahill's estimate of what vibrations alone would carry in the same solid fully disordered, at high temperature, and isn't the crystal's.", "An elastically stable crystal can still have unstable vibrations.", "The values leave out spin–orbit coupling.", "The remaining notes are on the crystal's structure and ground state.", "A real form can lie above another if it is made at high pressure or temperature. DFT can also misrank two forms, as r²SCAN puts rutile above anatase, and hcp Co above bcc.", "The gap in r²SCAN is typically 20 to 30% too narrow, by our tests."], "structure": {"origin_choice": 2, "cell": {"a": 10.842, "b": 11.998, "c": 17.967}, "sites": [["Ba", "16e", 0.3049, 0.125, 0.125], ["Ba", "16g", 0.125, 0.125, 0.5133], ["Ca", "16g", 0.125, 0.125, 0.2859], ["W", "16f", 0.125, 0.3825, 0.125], ["N", "32h", 0.0147, 0.0261, 0.3828], ["N", "32h", 0.1163, 0.2919, 0.2093]], "relaxed_in": "r²SCAN", "starting_structure": "a measured one from the Crystallography Open Database"}, "values": {"bulk_modulus_GPa": 83.6, "shear_modulus_GPa": 41.3, "young_modulus_GPa": 106, "poisson_ratio": 0.29, "elastically_stable": true, "elastic_constants_GPa": {"C11": 133, "C12": 50.0, "C13": 60.4, "C22": 161, "C23": 60.1, "C33": 120, "C44": 37.7, "C55": 50.0, "C66": 40.7}, "density_g_per_cm3": 6.3, "hydrostatic_bulk_modulus_GPa": 83.2, "bulk_modulus_bounds_GPa": [83.2, 83.9], "shear_modulus_bounds_GPa": [40.7, 41.9], "universal_anisotropy_index": 0.16, "bulk_over_shear_modulus": 2.02, "young_moduli_along_x_y_z_GPa": [100, 127, 82.6], "linear_compressibilities_along_x_y_z_per_TPa": [4.21, 3.17, 4.64], "longitudinal_sound_speed_km_per_s": 4.69, "transverse_sound_speed_km_per_s": 2.56, "mean_sound_speed_km_per_s": 2.85, "debye_temperature_K": 323, "minimum_lattice_thermal_conductivity_W_per_m_K": 0.79}, "ground_state": {"method": "r²SCAN", "program": "dft", "energy_above_hull_meV_per_atom": 12, "magnetic_order": "none"}, "notes_on_the_results": {"notes": ["The remaining notes are on the crystal's structure and ground state.", "The crystal lies 12 meV per atom above another structure of this formula, one built by analogy with a form of Ba₂CaMoN₄, in space group Pbca."]}, "run_times": {"this_property": ["r²SCAN relaxation in a fixed cell for the elastic constants, 7 runs (32 atoms, 32 k-points): from 19 s (4 steps) to 43 s (6 steps) on 16 vCPUs (AMD EPYC), summing to 3.7 min."]}}